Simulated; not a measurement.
{"formula": "FrRbTiSe3", "space_group": "C2/m", "property": "relaxed structure and formation energy", "method": {"name": "r²SCAN+rVV10", "program": "dft", "known_error": "On compounds with a large volume per atom in our tests, it missed measured formation enthalpies by 0.06 eV per atom and volumes by 1.7% on average."}, "notes": ["A learned potential took the relaxation's first steps, and DFT finished it. No distortion of lower symmetry was looked for, except any that an order of spins or orbitals brings, so the crystal may be unstable against one.", "The values with spin–orbit coupling rest on a further run, with no atom moved. All the others leave it out.", "The hull is built from a list of measured and predicted phases of these elements, in the same method. Most of those were relaxed by a learned potential and then loosely by DFT, which in a few left the potential's cell as it was.", "A label such as Se1 counts that element's sites, in the structure's order.", "Our list of phases has no other structure of this formula, so none was compared.", "Nearly all the compounds of Fr from which the hull is built are copies of like elements' compounds, so a missing competing phase is likelier than usual.", "Francium has no stable isotope, so this crystal is radioactive.", "The gap in r²SCAN+rVV10 is typically 20 to 30% too narrow, by our tests."], "structure": {"cell": {"a": 14.251, "b": 7.33, "c": 10.362, "beta": 125.73}, "sites": [["Fr", "4i", 0.1965, 0, 0.8231], ["Rb", "4i", 0.4177, 0, 0.6437], ["Ti", "4i", 0.119, 0, 0.1839], ["Se", "4g", 0, 0.2492, 0], ["Se", "4i", 0.1201, 0, 0.4088], ["Se", "4i", 0.3053, 0, 0.248]], "relaxed_in": "r²SCAN+rVV10", "before_relaxation": {"source": "a guess, made by putting other elements into another crystal's structure, with its cell estimated from like compounds, by learned potentials and a fit to DFT's volumes", "space_group": "C2/m", "cell": {"a": 14.446, "b": 7.391, "c": 10.456, "beta": 125.81}, "sites": [["Fr", "4i", 0.197, 0, 0.8189], ["Rb", "4i", 0.4169, 0, 0.6391], ["Ti", "4i", 0.1179, 0, 0.1817], ["Se", "4g", 0, 0.25, 0], ["Se", "4i", 0.1187, 0, 0.4074], ["Se", "4i", 0.3026, 0, 0.2403]]}}, "values": {"formation_energy_eV_per_atom": -1.453, "energy_above_hull_meV_per_atom": 14, "band_gap_eV": 1.43, "gap_is_direct": true, "least_direct_gap_eV": 1.43, "density_g_per_cm3": 4.48, "volume_Å3_per_atom": 36.61, "magnetic_order": "none", "formation_energy_with_spin_orbit_eV_per_atom": -1.454, "band_gap_with_spin_orbit_eV": 1.42, "least_direct_gap_with_spin_orbit_eV": 1.42, "dimensions_of_bonding": 3, "is_polar": false, "nearest_neighbours_Å": {"Ti–Se": 2.32, "Rb–Se": 3.42, "Fr–Se": 3.67}, "neighbours": {"Fr": "7 Se at 3.67 to 4.02 Å [2 more Se at 4.53 Å]", "Rb": "7 Se at 3.42 to 3.70 Å", "Ti": "4 Se (1 at 2.32, 1 at 2.33 and 2 at 2.46 Å) [TiSe₄ tetrahedron, angles 96 to 112°]", "Se1": "2 Ti at 2.46 Å (84° apart), 2 Rb at 3.65 Å and 2 Fr at 4.02 Å", "Se2": "1 Ti at 2.32 Å, 3 Rb (1 at 3.44 and 2 at 3.70 Å) and 2 Fr at 3.67 and 3.76 Å", "Se3": "1 Ti at 2.33 Å, 2 Rb at 3.42 Å and 3 Fr (1 at 3.72 and 2 at 3.74 Å)"}, "shortest_distances_of_other_pairs_Å": {"Ti–Ti": 3.31}, "lowest_mixture_of_other_formulas": [{"formula": "Fr2TiSe3", "space_group": "Cmcm", "share_of_atoms": 0.5, "formation_energy_eV_per_atom": -1.47, "structure_is_by_analogy": true}, {"formula": "Rb2TiSe3", "space_group": "C2/c", "share_of_atoms": 0.5, "formation_energy_eV_per_atom": -1.464, "structure_is_from": "Alexandria"}], "energy_above_that_mixture_meV_per_atom": 14}, "notes_on_the_results": {"notes": ["Through its 4 Se, Ti shares an edge with 1 Ti. That count leaves out Fr and Rb.", "The formation energy is relative to bcc Fr (a calculated form, as the solid has never been made), bcc Rb, ω-Ti (lower in r²SCAN+rVV10 than its usual form) and trigonal Se.", "The relaxed crystal is itself among the listed phases, one built by analogy with a form of CsRbTiSe₃.", "No moments survive from a start with parallel spins.", "The band gap is direct, at Γ."]}, "run_times": {"relaxation_and_ground_state": ["The learned potential PET-MAD, first guess at the structure, which DFT may not use (12 atoms): 9 s on 4 vCPUs (AMD EPYC).", "r²SCAN+rVV10 single point, 2 runs (12 atoms): 66 s (18 k-points) and 71 s (24 k-points, spin-polarised) on 4 vCPUs.", "r²SCAN+rVV10 relaxation, 2 runs (12 atoms): 58 s (100 k-points, 2 steps) and 2.2 min (24 k-points, 8 steps) on 16 vCPUs (Intel Xeon).", "r²SCAN+rVV10 single point with band energies, 2 runs (12 atoms, 30 k-points): 21 s (bands at 20 k-points) and 28 s (bands at 65 k-points) on 16 vCPUs.", "r²SCAN+rVV10 single point with band energies (12 atoms, 30 k-points, bands at 15 k-points): 84 s on 4 vCPUs (Intel Xeon).", "r²SCAN+rVV10+SOC single point with band energies (12 atoms, 18 k-points, bands at 12 k-points): 1.8 min on 16 vCPUs (Intel Xeon).", "Together these used 1.8 vCPU-hours."]}}